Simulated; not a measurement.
{"formula": "NdMnGe", "space_group": "P4/nmm", "property": "magnetic ground state among collinear orders", "method": {"name": "r²SCAN", "program": "our DFT code", "known_error": "On metals of V to Ni other than oxides and halides in our tests, it told rightly whether a magnet has a net moment or is an antiferromagnet in 82 of 96, made strong magnets' net moments 14% too large on average, and gave moments to 13 of 22 that have no magnetic order. Its competing phases and elements may have used one too. Put on one zero, their energies agreed within 0.13 meV per atom in nine of ten, but about one magnetic run in fifty ended in another state."}, "notes": ["The moments are spins alone, and a site's is that within a sphere whose radius is about 0.4 of its atom's shortest bond.", "Nd is calculated as trivalent, with its 4f electrons held in the core, so their moment and levels are left out. Its PAW file is pslibrary's, regenerated with an added f projector that was set by agreement with VASP.", "r²SCAN can give a metal moments that are too large, or that the real one lacks, and can choose the wrong order.", "r²SCAN's large moments on Mn made several metals' volumes over 5% too large in our tests."], "caution": "Some of these results are doubtful; see the notes after them.", "values": {"magnetic_order_without_4f_moments": "antiferromagnetic", "kind_of_order_is_decided_in_this_method": true, "net_moment_without_4f_moments_μB_per_formula_unit": 0.0, "site_moments_without_4f_moments_μB": {"Mn": [3.9, -3.9]}, "list_of_orders": [{"order": "the ground state's order (spins opposed in all of the Mn–Mn pairs at 2.98 Å, none at 4.22 Å and none at 7.47 Å)", "energy_meV_per_magnetic_atom": -139}, {"order": "spins opposed in all of the Mn–Mn pairs at 2.98 Å, none at 4.22 Å and half at 7.47 Å", "energy_meV_per_magnetic_atom": -130}, {"order": "spins opposed in all of the Mn–Mn pairs at 2.98 Å, none at 4.22 Å and all at 7.47 Å", "energy_meV_per_magnetic_atom": -120}, {"order": "spins opposed in half of the Mn–Mn pairs at 2.98 Å, half at 4.22 Å and all at 7.47 Å", "energy_meV_per_magnetic_atom": -50}, {"order": "parallel spins", "energy_meV_per_magnetic_atom": 0}]}, "structure": {"origin_choice": 2, "cell": {"a": 4.176, "c": 7.454}, "sites": [["Nd", "2c", 0.25, 0.25, 0.3492], ["Mn", "2a", 0.75, 0.25, 0], ["Ge", "2c", 0.25, 0.25, 0.784]], "relaxed_in": "r²SCAN", "starting_structure": "a calculated one from the Materials Project"}, "measured": ["The measured magnetic order of its Nd atoms is ferromagnetic, with the Mn moments antiferromagnetic among themselves, at 2 K, by neutron diffraction, on a powder (Welter et al., Journal of Alloys and Compounds, 1995). The calculation holds the 4f electrons of Nd in the core, and so leaves out their moments.", "A real order can be non-collinear, or repeat over a longer distance than any of the few arrangements that are calculated."], "ground_state": {"method": "r²SCAN", "program": "our DFT code", "energy_above_hull_meV_per_atom": 0}, "notes_on_the_results": {"notes": ["By their coarse meshes of k-points, the list's energies can be several meV off.", "Spins are opposed in all of the Mn–Mn pairs at 2.95 Å and in none at 4.18 Å. The spins form alternating (100) layers, 2.1 Å apart.", "This is the lowest state found from ten collinear starts. The list's distances and energies, per Mn, are from rougher runs with fewer k-points, on the structure relaxed from parallel spins. With the two compared states relaxed and with the full k-points, this state lies 171 meV per Mn below parallel spins. The list leaves out further states, from −22 up."]}}